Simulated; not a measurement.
{"formula": "Rb2Ce2VSe6", "space_group": "C2/m", "property": "effective masses", "method": {"name": "r²SCAN+rVV10 without spin–orbit coupling or phonons, as the bare bands' conductivity masses, averaged over each edge's carriers at 300 K", "program": "The DFT code and BoltzTraP2 26.3.1"}, "notes": ["A carrier's mass is the harmonic mean over directions.", "The distance to the next band is the least at one k-point, among the states within 0.1 eV of the edge.", "A density-of-states mass is that of one band with both spins which would hold as many carriers.", "The moments are held in their order, which a real crystal may have lost at 300 K. Another order, even of nearly the same energy, can halve or double a heavy mass.", "Values are capped at 50 mₑ. A heavier mass is only rough, and the interpolation's noise can make it far too light.", "Coordinates of k are in the reciprocal axes of the conventional cell.", "The remaining notes are on the crystal's structure and ground state.", "r²SCAN leaves the 4f electron of trivalent Ce at the Fermi level, which can make an insulator a metal. A partly filled 4f shell has several states in r²SCAN, and a calculation can end in one that is up to 0.1 eV per atom above the lowest.", "Beside the open 4f shell of trivalent Ce, Eu or Yb, the gap in r²SCAN+rVV10 usually opens at the 4f levels, and was 4 to 8 times too narrow in our tests on five oxides.", "r²SCAN+rVV10 can choose the wrong magnetic order, or give one to a crystal that really has none."], "caution": "Some of these results are doubtful; see the notes after them.", "structure": {"cell": {"a": 7.057, "b": 12.056, "c": 8.444, "beta": 106.65}, "sites": [["Rb", "4g", 0, 0.1718, 0], ["Ce", "4h", 0, 0.3329, 0.5], ["V", "2c", 0, 0, 0.5], ["Se", "4i", 0.2457, 0, 0.3101], ["Se", "8j", 0.2237, 0.1556, 0.6916]], "relaxed_in": "r²SCAN+rVV10", "starting_structure": "a calculated one from the Alexandria database"}, "values": {"electron_mass_mₑ": "over 50", "electron_masses_by_direction_mₑ": {"along b": 37, "along a": "over 50", "normal to the ab plane": "over 50"}, "electron_density_of_states_mass_mₑ": 23, "effective_density_of_conduction_states_at_300_K_per_cm3": 2.8e+21, "conduction_bottom_at": "zone-boundary point k = (0, 0, 0.5)", "distance_to_the_next_conduction_band_of_its_spin_eV": 0.0, "distance_to_the_conduction_bottom_of_the_other_spin_eV": 0.34, "hole_mass_mₑ": 25, "hole_masses_by_direction_mₑ": {"at 13° from [10−1]": 17, "at 2° from [101]": 32, "along b": 33}, "hole_density_of_states_mass_mₑ": 14, "effective_density_of_valence_states_at_300_K_per_cm3": 1.4e+21, "valence_top_at": "near k = (0.48, 0, −0.63)", "distance_to_the_next_valence_band_of_its_spin_eV": 0.0, "distance_to_the_valence_top_of_the_other_spin_eV": 0.81}, "ground_state": {"method": "r²SCAN+rVV10", "program": "dft", "energy_above_hull_meV_per_atom": 89, "magnetic_order": "ferromagnetic", "kind_of_order_is_decided_in_this_method": false}, "notes_on_the_results": {"notes": ["Electrons, whose edge lies at the zone-boundary point k = (0, 0, 0.5): 37.0 mₑ along b, 69 along a and 1100 normal to the ab plane, with a harmonic mean of 71. Their density-of-states mass, that of one band with both spins which would hold as many carriers as all their valleys do, is 23.4 mₑ. At the edge's own wavevector, the next band of its spin lies 0.04 eV higher. Among the states within 0.1 eV of the edge, that vertical distance falls to zero. The other spin's edge lies about 0.34 eV higher.", "HSE06 puts the conduction bottom at zone-boundary point k = (0, 1, 0), so the electrons' masses may differ from these.", "HSE06 puts the valence top near k = (0.67, 0, −0.33), so the holes' masses may differ from these.", "The real crystal may be a metal, without these band edges.", "The conduction band may be cerium's 4f, which r²SCAN misplaces.", "A check of the slopes at some points suggests that the interpolation makes the electrons about 9% too heavy.", "A check of the slopes at some points suggests that the interpolation makes the holes about 12% too heavy.", "The remaining notes are on the crystal's structure and ground state.", "The magnetic order is undecided, since the lowest states are too close to rank with confidence."], "on_the_method": {"known_error": "We have no test on magnets or on bands as narrow as its electrons' and holes', whose masses depend strongly on the functional, and whose real carriers often hop as small polarons."}}, "run_times": {"this_property": ["r²SCAN+rVV10 single point with band energies, 5 runs (11 atoms, 108 k-points, spin-polarised): from 29 s (bands at 213 k-points) to 1.8 min (bands at 320 k-points) on 16 vCPUs (Intel Xeon), summing to 5.2 min.", "BoltzTraP2, band interpolation and Boltzmann transport (11 atoms, 22 bands, 232 irreducible k-points): 6 s on 4 vCPUs (Intel Xeon).", "Together these used 84 vCPU-minutes."]}}